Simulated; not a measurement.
{"formula": "Ni(IO3)2·4H2O", "space_group": "P2_1/c", "property": "band gap", "method": {"name": "HSE06, without phonons or spin–orbit coupling, but for the values that name the coupling", "program": "dft", "known_error": "In our tests on 44 magnetic insulators of 3d metals, HSE06 missed the measured gap, mostly an edge of absorption, by 0.7 eV on average, and was usually too wide."}, "notes": ["The least direct gap is taken within one spin.", "Excitations within a partly filled d shell can absorb light far below this gap.", "That is with the moments along c, and is only an estimate, since a magnet's band edges may be other states in the two methods.", "Coordinates of k are in the reciprocal axes of the conventional cell.", "The remaining notes are on the crystal's structure and ground state.", "r²SCAN+rVV10 can choose the wrong magnetic order, or give one to a crystal that really has none."], "caution": "The crystal's structure or ground state is in some doubt; see the notes after the results.", "values": {"band_gap_eV": 4.93, "gap_type": "between opposite spins", "valence_top_at": "zone-boundary point k = (0.5, 0, 0)", "conduction_bottom_at": "zone-boundary point k = (0.5, 0, 0)", "least_direct_gap_eV": 5.01, "least_direct_gap_at": "zone-boundary point k = (0.5, 0, 0)", "band_gap_with_spin_orbit_eV": 4.86}, "structure": {"cell": {"a": 8.178, "b": 6.336, "c": 8.384, "beta": 99.84}, "sites": [["Ni", "2a", 0, 0, 0], ["H", "4e", -0.0087, 0.1224, 0.6934], ["H", "4e", 0.1586, 0.0054, 0.7629], ["H", "4e", 0.2585, 0.1182, 0.2267], ["H", "4e", 0.2714, 0.2247, 0.0563], ["I", "4e", 0.3399, 0.6873, 0.033], ["O", "4e", 0.0706, 0.0937, 0.7935], ["O", "4e", 0.1147, 0.7169, 0.9803], ["O", "4e", 0.2349, 0.0977, 0.109], ["O", "4e", 0.3414, 0.0761, 0.4432], ["O", "4e", 0.3502, 0.6149, 0.2435]], "relaxed_in": "r²SCAN+rVV10", "starting_structure": "a measured one from the Crystallography Open Database"}, "ground_state": {"method": "r²SCAN+rVV10", "program": "dft", "energy_above_hull_meV_per_atom": 0, "band_gap_eV": 3.11, "band_gap_with_spin_orbit_eV": 3.03, "magnetic_order": "ferromagnetic", "kind_of_order_is_decided_in_this_method": false}, "notes_on_the_results": {"notes": ["The valence top is in the majority spin, and the conduction bottom in the other.", "The gap with spin–orbit coupling is HSE06's, less the 0.07 eV that the coupling takes from the gap in r²SCAN+rVV10 on this structure.", "The remaining notes are on the crystal's structure and ground state.", "Its volume ends 5% smaller than in the measured structure from which it began. The calculation leaves out thermal and zero-point expansion.", "The magnetic order is undecided, since the lowest states are too close to rank with confidence."]}, "run_times": {"this_property": ["HSE06 single point with band energies (42 atoms, 18 k-points, bands at 8 k-points, spin-polarised): 2.6 min on 16 vCPUs (Intel Xeon)."]}}